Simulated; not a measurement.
{"formula": "Mg2Sn2AsP3", "space_group": "C2", "property": "surface energy and band edges", "of": {"face": "(1 0 0)", "terminations": ["half a plane of AsP, with MgSn at 1.47 Å beneath it as cut", "half a plane of AsP, with MgSn at 1.47 Å beneath it as cut"]}, "method": {"name": "r²SCAN+rVV10 on a slab, with HSE06 for the band edges that are marked so", "program": "dft", "known_error": "In our tests on ten faces, ionisation energies were on average 0.4 eV off in HSE06 and 0.8 in r²SCAN, and up to 1.1 and 1.7 too low (MgO), and seven faces' affinities 0.3 and 0.4 eV off on average, and up to 0.9 and 1.2; the surface energy is untested."}, "notes": ["The band edges are the crystal's own, and leave out the face's states in the gap, which either side may hold.", "The cut leaves half of one plane on each side, and a face that ends in a whole plane can have very different values.", "The cut breaks 2.8 Mg–As (2.60 Å), 2.8 Mg–P (2.53 Å), 2.8 Sn–As (2.59 Å) and 2.8 Sn–P (2.52 Å) bonds per nm², for the two new faces together.", "The slab's two sides end in the same planes, but their atoms may lie differently, so its energy and stress are their means, and any pair of numbers has one for each.", "The slab is bare and stoichiometric. A learned potential (PET-OMat) chose its cut and starting positions, from which r²SCAN+rVV10 relaxed it, with its middle held. A reconstruction may have been missed.", "The values leave out spin–orbit coupling.", "The remaining notes are on the crystal's structure and ground state.", "The gap in r²SCAN+rVV10 is typically 20 to 30% too narrow, by our tests."], "caution": "Some of these results are doubtful; see the notes after them.", "structure": {"cell": {"a": 12.981, "b": 5.911, "c": 5.949, "beta": 117.08}, "sites": [["Mg", "4c", 0.129, 0, 0.871], ["Sn", "4c", 0.1257, 0.4899, 0.3791], ["As", "2a", 0, 0.7481, 0], ["P", "2b", 0, 0.2456, 0.5], ["P", "4c", 0.2496, 0.2421, 0.2555]], "relaxed_in": "r²SCAN+rVV10", "starting_structure": "a calculated one from the Open Quantum Materials Database", "slab": {"atoms": 64, "thickness_A": 23.1, "surface_cell": {"a": 5.95, "b": 11.82, "gamma": 90.0}}}, "values": {"mean_surface_energy_J_per_m2": 0.93, "ionisation_energy_eV": [5.57, 5.57], "electron_affinity_eV": [4.0, 4.0], "ionisation_energy_hse06_eV": [5.79, 5.79], "electron_affinity_hse06_eV": [3.87, 3.87], "filled_surface_states_above_valence_top_eV": 0.47, "empty_surface_states_below_conduction_bottom_eV": 0.52, "mean_tensile_surface_stress_averaged_over_directions_N_per_m": 1.1, "outer_atoms_move_out_from_slab_middle_A": [{"As": 0.12, "P": 0.01}, {"As": 0.12, "P": 0.01}]}, "ground_state": {"method": "r²SCAN+rVV10", "program": "dft", "energy_above_hull_meV_per_atom": 2, "magnetic_order": "none"}, "notes_on_the_results": {"notes": ["Relaxing forms new As–P bonds of 2.34 Å.", "It moves Sn atoms by up to 1.1 Å, so the values are of a face that has rearranged, and may no longer end as it was cut.", "Another cut of this face gives 0.96 J/m²."]}, "run_times": {"this_property": ["The learned potential PET-OMat, first guess at the structure, which DFT may not use (8 atoms): 17 s on 4 vCPUs (AMD EPYC).", "The learned potential PET-OMat, screening and relaxations of candidate slabs, 3 runs (at most 128 atoms): from 57 s (1 face) to 4.1 min (15 faces) on 16 vCPUs, summing to 6.0 min.", "r²SCAN+rVV10 single point, 14 runs: from 6 s (8 atoms, 54 k-points) to 2.8 min (64 atoms, 6 k-points, cell with vacuum) on 4 vCPUs, summing to 13 min.", "r²SCAN+rVV10 single point, 4 runs: from 10 s (16 atoms, 90 k-points) to 92 s (32 atoms, 80 k-points, cell with vacuum) on 16 vCPUs, summing to 2.5 min.", "r²SCAN+rVV10 single point, 3 runs: from 4 s (8 atoms, 1,040 k-points) to 9 s (64 atoms, 40 k-points, cell with vacuum) on one H100 GPU, summing to 18 s.", "r²SCAN+rVV10 relaxation in a fixed cell, 2 runs (cell with vacuum, 5 steps): 84 s (24 atoms, 9 k-points) and 4.4 min (48 atoms, 6 k-points) on 4 vCPUs (Intel Xeon).", "r²SCAN+rVV10 relaxation in a fixed cell, 3 runs (cell with vacuum): from 16 s (24 atoms, 9 k-points, 5 steps) to 92 s (48 atoms, 6 k-points, 6 steps) on 16 vCPUs, summing to 2.5 min.", "r²SCAN+rVV10 single point with band energies (40 atoms, 9 k-points, bands at 20 k-points, cell with vacuum): 34 s on 16 vCPUs (AMD EPYC).", "r²SCAN+rVV10 single point with band energies (8 atoms, 32 k-points, bands at 1 k-point): 5 s on 4 vCPUs (Intel Xeon 6975P-C).", "HSE06 single point with band energies (8 atoms, 48 k-points, bands at 2 k-points): 37 s on 16 vCPUs (Intel Xeon).", "r²SCAN+rVV10 single point with band energies (8 atoms, 48 k-points, bands at 1 k-point): 6 s on 4 vCPUs (Intel Xeon 6975P-C).", "r²SCAN+rVV10 single point with band energies, 5 runs (cell with vacuum): from 71 s (40 atoms, 9 k-points, bands at 20 k-points) to 5.1 min (64 atoms, 15 k-points, bands at 18 k-points) on 16 vCPUs, summing to 13 min.", "r²SCAN+rVV10 single point, 4 runs: from 26 s (24 atoms, 4 k-points, cell with vacuum) to 75 s (40 atoms, 9 k-points, cell with vacuum) on 4 vCPUs (Intel Xeon), summing to 2.8 min.", "r²SCAN+rVV10 single point, 12 runs (cell with vacuum): from 8 s (48 atoms, 3 k-points) to 3.4 min (32 atoms, 100 k-points) on 16 vCPUs, summing to 9.5 min.", "r²SCAN+rVV10 single point (8 atoms, 1,200 k-points): 4 s on one H100 GPU.", "HSE06 single point, 6 runs (cell with vacuum): from 25 s (24 atoms, 4 k-points) to 4.2 min (48 atoms, 6 k-points) on 16 vCPUs, summing to 10 min.", "r²SCAN+rVV10 relaxation in a fixed cell, 7 runs (cell with vacuum): from 23 s (48 atoms, 6 k-points, 6 steps) to 3.3 min (64 atoms, 8 k-points, 7 steps) on 16 vCPUs, summing to 10 min.", "Together these used 16 vCPU-hours and 21 s of an H100.", "These runs were for 8 cuts of its faces together."]}}